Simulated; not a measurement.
{"formula": "C13H14Cl2F6N3P", "space_group": "P-1", "property": "orbital make-up of the electronic states", "method": {"name": "r²SCAN+rVV10, with Löwdin's projections of the states", "program": "our DFT code", "known_error": "In our tests on 61 crystals, our DFT code and VASP agreed within 0.05 eV on a centre and 1 point on a share nine times in ten, but another choice of orbitals often changes a share by 10 to 60% of itself, and typically moves a centre by 0.1 eV, or by 0.3 for an early metal's d and 0.7 for a metal's p."}, "notes": ["Our DFT code projects the states on free atoms' orbitals, made orthogonal by Löwdin's method, and our own script averages over energy, so counts and shares are approximate.", "A shell's centre is the mean energy of the middle 80% of its filled states, over all its element's atoms, and its marks are the means around their 10% and 90% points. Its count includes its share of the bonds, so a formally empty shell has one too.", "Energies are from the valence-band top, and states are counted down to −12 eV. A shell may have gaps between its marks, so its centre is a mean and needn't be a level. Weight in a distant band can pull a mark far out, and the centre too.", "The shares of the highest filled and the lowest empty state are means over any states that are degenerate with them. Those within 0.3 eV can differ, since a flatter band nearby can outweigh that state.", "The rest of the states lies in shells that aren't named, such as most elements' outer s, or in no orbital, as between the atoms.", "The remaining notes are on the crystal's structure and ground state.", "In a crystal of molecules, the gap in r²SCAN+rVV10 was typically 35 to 45% narrower than by G₀W₀ in our tests."], "caution": "Some of these results are doubtful; see the notes after them.", "structure": {"cell": {"a": 8.161, "b": 9.78, "c": 10.844, "alpha": 79.88, "beta": 76.77, "gamma": 69.75}, "sites": [["C", "2i", 0.0021, 0.3248, 0.0976], ["C", "2i", 0.0512, 0.6294, 0.6815], ["C", "2i", 0.0917, 0.2481, 0.3392], ["C", "2i", 0.0957, 0.5937, 0.8021], ["C", "2i", 0.1456, 0.2027, 0.1213], ["C", "2i", 0.1933, 0.1601, 0.2419], ["C", "2i", 0.2578, 0.8743, 0.7815], ["C", "2i", 0.2615, 0.8808, 0.6546], ["C", "2i", 0.3416, 0.0291, 0.2668], ["C", "2i", 0.4495, 0.7065, 0.9358], ["C", "2i", 0.4684, 0.1445, 0.6116], ["C", "2i", 0.4705, 0.7358, 0.4764], ["C", "2i", 0.4946, 0.6985, 0.704], ["H", "2i", 0.0333, 0.6467, 0.9961], ["H", "2i", 0.1269, 0.5627, 0.6053], ["H", "2i", 0.1267, 0.2169, 0.4331], ["H", "2i", 0.1638, 0.9399, 0.8527], ["H", "2i", 0.1735, 0.9539, 0.594], ["H", "2i", 0.3573, 0.6513, 0.992], ["H", "2i", 0.3714, 0.1216, 0.5705], ["H", "2i", 0.362, 0.7185, 0.4453], ["H", "2i", 0.3856, 0.3944, 0.303], ["H", "2i", 0.402, 0.1878, 0.7032], ["H", "2i", 0.4144, 0.966, 0.186], ["H", "2i", 0.4187, 0.3664, 0.5238], ["H", "2i", 0.4157, 0.3695, 0.0754], ["H", "2i", 0.4402, 0.7983, 0.9839], ["P", "2i", 0.1306, 0.7114, 0.2663], ["N", "2i", 0.3839, 0.9887, 0.3765], ["N", "2i", 0.4043, 0.7598, 0.81], ["N", "2i", 0.4103, 0.7704, 0.6084], ["Cl", "2i", 0.2642, 0.1023, 0.9939], ["Cl", "2i", 0.2824, 0.4471, 0.8268], ["F", "2i", 0.0682, 0.2963, 0.693], ["F", "2i", 0.0758, 0.8324, 0.1484], ["F", "2i", 0.0813, 0.8385, 0.3585], ["F", "2i", 0.1835, 0.5811, 0.1751], ["F", "2i", 0.1901, 0.5871, 0.3837], ["F", "2i", 0.3322, 0.717, 0.2267]], "relaxed_in": "r²SCAN+rVV10", "starting_structure": "a measured one from the Crystallography Open Database"}, "values": {"filled_shells": {"C 2p": {"electrons_per_atom": 2.8, "centre_eV": -4.97, "lower_mark_eV": -9.3, "upper_mark_eV": -0.9}, "H 1s": {"electrons_per_atom": 0.7, "centre_eV": -5.72, "lower_mark_eV": -9.7, "upper_mark_eV": -2.6}, "P 3p": {"electrons_per_atom": 0.8, "centre_eV": -7.78, "lower_mark_eV": -7.8, "upper_mark_eV": -7.4}, "N 2p": {"electrons_per_atom": 3.2, "centre_eV": -4.92, "lower_mark_eV": -10.3, "upper_mark_eV": -0.5}, "Cl 3p": {"electrons_per_atom": 5.1, "centre_eV": -2.97, "lower_mark_eV": -6.3, "upper_mark_eV": -1.1}, "F 2p": {"electrons_per_atom": 5.6, "centre_eV": -4.64, "lower_mark_eV": -8.0, "upper_mark_eV": -2.7}}, "shares_within_0.3_eV_of_the_valence_band_top_percent": {"C 2p": 49, "N 2p": 25, "Cl 3p": 17, "H 1s": 4, "the rest": 4}, "shares_within_0.3_eV_of_the_conduction_band_bottom_percent": {"C 2p": 68, "N 2p": 22, "Cl 3p": 3, "H 1s": 2, "the rest": 5}, "shares_of_the_highest_filled_state_percent": {"C 2p": 54, "Cl 3p": 21, "N 2p": 19, "H 1s": 3, "the rest": 3}, "shares_of_the_lowest_empty_state_percent": {"C 2p": 69, "N 2p": 21, "Cl 3p": 2, "H 1s": 2, "the rest": 5}}, "ground_state": {"method": "r²SCAN+rVV10", "program": "our DFT code", "energy_above_hull_meV_per_atom": 230, "magnetic_order": "none"}, "notes_on_the_results": {"notes": ["What a shell has below the lowest energy that is counted, as in the 2s bands of N, O and F, is left out, so its count can be short. That limit may run through a band here, so the marks and centres of N 2p may depend on it.", "The remaining notes are on the crystal's structure and ground state.", "Its volume ends 6% smaller than in the measured structure from which it began. The calculation leaves out thermal and zero-point expansion."]}, "run_times": {"this_property": ["Our DFT code, r²SCAN+rVV10 single point with density of states (78 atoms, 36 k-points, 288-point k-mesh for the density of states): 6.7 min on 16 vCPUs (Intel Xeon)."]}}